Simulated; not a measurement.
{"formula": "ErNiSi3", "space_group": "Cmmm", "property": "Seebeck coefficient against doping and temperature", "of": {"carriers": "electrons"}, "method": {"name": "Boltzmann equation at a constant relaxation time, on r²SCAN's bands with spin–orbit coupling", "program": "VASP 6.6.1 and BoltzTraP2 26.3.1", "known_error": "In our tests on six undoped semimetals at 300 K, it had the wrong sign in four, and missed the measured coefficients by 9 to 177 μV/K. In later tests with our DFT code on ScAs and WSi₂, whose bands overlap by over 1 eV, it had the right signs, and missed their small coefficients by up to 7 μV/K. Our only test on a doped crystal whose bands overlap by over 0.1 eV in r²SCAN was Cu₃SbSe₄, which is really a semiconductor, and there it missed measured coefficients by up to 340 μV/K."}, "notes": ["The bands are VASP's, with its own PAW files, since our DFT code can't give spin–orbit coupling with the PAW files that we made to hold 4f in the core. So their gap without the coupling can differ from the ground state's.", "Each mass is that of one parabolic band with as many electrons and the same conductivity or Seebeck coefficient. Those are of the electrons alone, and count the undoped crystal's own among them.", "The values without an axis are for grains of all orientations side by side.", "While one sign of carrier conducts, the coefficient depends on how the relaxation time changes with energy, and not on its length. The second set of values has scattering in proportion to the density of states, which in doped crystals missed measurements by more, nearly always falling short, and sometimes had the wrong sign. Among undoped semimetals it had the measured sign in CoSi, NbP, NbAs, TaAs and ScAs, but on r²SCAN's bands not in Fe₂VAl.", "Doping only moves the Fermi level in the static crystal's bands, which is crude at 10²¹ per cm³. Phonon drag and polarons are left out, and whether the crystal can be so doped or so heated isn't calculated.", "The remaining notes are on the crystal's structure and ground state.", "Er is calculated as trivalent, with its 4f electrons held in the core, so their moment and levels are left out. Its PAW file is pslibrary's, regenerated with an added f projector that was set by agreement with VASP."], "caution": "Some of these results are doubtful; see the notes after them.", "structure": {"cell": {"a": 3.899, "b": 20.847, "c": 3.918}, "sites": [["Er", "4i", 0, 0.1688, 0], ["Ni", "4j", 0, 0.3894, 0.5], ["Si", "4i", 0, 0.4436, 0], ["Si", "4j", 0, 0.0565, 0.5], ["Si", "4j", 0, 0.2822, 0.5]], "relaxed_in": "r²SCAN", "starting_structure": "a measured one from the Crystallography Open Database"}, "values": {"seebeck_coefficient_microvolt_per_K": null}, "ground_state": {"method": "r²SCAN", "program": "our DFT code", "energy_above_hull_meV_per_atom": 0, "magnetic_order_without_4f_moments": "none"}, "notes_on_the_results": {"notes": ["The interpolation misses further points by about 17 meV, which is more than our check allows. So the figures are only a guide, and aren't counted as this crystal's values.", "The undoped crystal's own electrons and holes change the coefficient by 10 μV/K or more up to 10²¹ per cm³ at 300 K, up to 10²¹ at 600 K and up to 10²¹ at 900 K, and the second set's often at heavier doping and lower temperature too. Those values, of which some even have their sign reversed, hang on the overlap, and on giving electrons and holes the same relaxation time.", "The bands have an overlap of 2.44 eV, against an overlap of 2.30 eV without spin–orbit coupling. A narrow gap or an overlap can change much with the method, and these results with it. The 4f electrons of Er are held in the core. That leaves out their moments, which would scatter the carriers, and their levels, which may lie in the gap and trap them.", "Within 0.3 eV of their bottom, the conduction bands have minima at the zone-boundary point k = (0.5, 0.5, 0.5) (one valley). Here k is in the reciprocal axes of the conventional cell. Valleys with a barrier of under 15 meV between them count as one.", "BoltzTraP2 interpolated the bands from 841 k-points that symmetry leaves distinct, and misses further points in and around the overlap by about 17 meV.", "If the real crystal has a gap, even HSE06 may leave it too narrow or closed, since the structure was relaxed without one, which can move the bonds that set it.", "The undoped values hang on the overlap, and the coefficient above all on the assumption that electrons and holes have the same relaxation time. At 300, 600 and 900 K the two sets disagree even in its sign, so the bands alone don't settle it.", "No doping that was calculated gives the coefficient the carriers' own sign, so they have no power factor."]}, "run_times": {"this_property": ["VASP, r²SCAN single point, 2 runs (10 atoms): 84 s (30 k-points, light settings) and 5.7 min (280 k-points) on 4 vCPUs (AMD EPYC).", "VASP, r²SCAN single point with band energies (10 atoms, 280 k-points, bands at 150 k-points): 5.1 min on 16 vCPUs (AMD EPYC).", "VASP, r²SCAN+SOC single point with band energies, 4 runs (10 atoms, 432 k-points): from 30 min (bands at 60 k-points) to 80 min (bands at 267 k-points) on 16 vCPUs, summing to 4.1 h.", "BoltzTraP2, band interpolation and Boltzmann transport (10 atoms, 30 bands, 841 irreducible k-points): 37 s on 4 vCPUs (Intel Xeon).", "BoltzTraP2, band interpolation and search for valleys (10 atoms, 30 bands, 841 irreducible k-points): 23 s on 4 vCPUs (Intel Xeon).", "Together these used 68 vCPU-hours."]}}